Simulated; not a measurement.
{"formula": "CsLiLa2O4", "space_group": "Cmcm", "property": "relaxed structure and formation energy", "method": {"name": "r²SCAN", "program": "dft", "known_error": "On oxides and halides in our tests, it missed measured formation enthalpies by 0.07 eV per atom and volumes by 1% on average. Its competing phases and elements may have used any of our builds. Put on one zero, their energies agreed within 0.13 meV per atom in nine of ten, but about one magnetic run in fifty ended in another state."}, "notes": ["A learned potential took the relaxation's first steps, and DFT finished it. No distortion of lower symmetry was looked for, except any that an order of spins or orbitals brings, so the crystal may be unstable against one.", "The hull is built from a list of measured and predicted phases of these elements, in the same method. Most of those were relaxed by a learned potential and then loosely by DFT, which in a few left the potential's cell as it was.", "A label such as O1 counts that element's sites, in the structure's order.", "The formation energy is relative to bcc Cs, bcc Li, double hcp La and O₂ molecules.", "Our list of phases has no other structure of this formula, so none was compared.", "The gap in r²SCAN is typically 20 to 30% too narrow, by our tests."], "values": {"formation_energy_eV_per_atom": -2.929, "energy_above_hull_meV_per_atom": 0, "cohesive_energy_eV_per_atom": 5.61, "band_gap_eV": 3.64, "gap_is_direct": false, "least_direct_gap_eV": 3.76, "density_g_per_cm3": 5.62, "volume_Å3_per_atom": 17.78, "magnetic_order": "none", "dimensions_of_bonding": 3, "is_polar": false, "nearest_neighbours_Å": {"Li–O": 1.97, "La–O": 2.35, "Cs–O": 3.24}, "neighbours": {"Cs": "8 O (2 at 3.24, 4 at 3.25 and 2 at 3.27 Å) [1 more O at 3.65 Å]", "Li": "4 O (2 at 1.97 and 2 at 2.08 Å) [LiO₄, with angles of 100, 127 and 134°]", "La": "6 O at 2.35 to 2.60 Å [LaO₆ octahedron, uneven bonds, angles 79 to 102°]", "O1": "4 La at 2.60 Å and 2 Cs at 3.27 Å", "O2": "2 Li at 2.08 Å (127° apart), 2 La at 2.35 Å and 2 Cs at 3.24 Å", "O3": "1 Li at 1.97 Å, 3 La (2 at 2.40 and 1 at 2.44 Å) and 2 Cs at 3.25 Å"}, "shortest_distances_of_other_pairs_Å": {"Li–La": 3.06, "Cs–Li": 3.3, "La–La": 3.64, "Cs–Cs": 3.73, "Li–Li": 3.73}, "lowest_mixture_of_other_formulas": [{"formula": "CsLaO2", "space_group": "P6_3/mmc", "share_of_atoms": 0.5, "formation_energy_eV_per_atom": -2.801, "structure_is_from": "the Materials Project"}, {"formula": "La2O3", "space_group": "P-3m1", "share_of_atoms": 0.312, "formation_energy_eV_per_atom": -3.683, "structure_is_from": "the Materials Project"}, {"formula": "Li2O", "space_group": "Fm-3m", "share_of_atoms": 0.188, "formation_energy_eV_per_atom": -1.982, "structure_is_from": "the Materials Project"}], "energy_above_that_mixture_meV_per_atom": -6}, "structure": {"cell": {"a": 3.731, "b": 12.598, "c": 12.106}, "sites": [["Cs", "4c", 0, 0.0993, 0.25], ["Li", "4c", 0, 0.8155, 0.25], ["La", "8f", 0, 0.3665, 0.057], ["O", "4a", 0, 0, 0], ["O", "4c", 0, 0.389, 0.25], ["O", "8f", 0, 0.2458, 0.6002]], "relaxed_in": "r²SCAN", "before_relaxation": {"source": "a calculated one from the Alexandria database", "space_group": "Cmcm", "cell": {"a": 3.748, "b": 12.648, "c": 12.189}, "sites": [["Cs", "4c", 0, 0.0983, 0.25], ["Li", "4c", 0, 0.8158, 0.25], ["La", "8f", 0, 0.3661, 0.057], ["O", "4a", 0, 0, 0], ["O", "4c", 0, 0.3889, 0.25], ["O", "8f", 0, 0.2461, 0.5989]]}}, "notes_on_the_results": {"notes": ["Through its 4 O, Li shares edges with 4 La, and corners with 2 Li (Li–O–Li 127°) and 2 La. Through its 6 O, La shares edges with 2 Li and 5 La, and corners with 1 Li and 3 La (La–O–La 166 to 180°). That count leaves out Cs.", "The relaxed crystal is itself among the listed phases, one from Alexandria.", "No moments survive from a start with parallel spins.", "The band gap is indirect, from Γ to the zone-boundary point k = (0, 1, 0). The least direct gap lies at the zone-boundary point k = (0, 1, 0). Here k is in the reciprocal axes of the conventional cell."]}, "run_times": {"relaxation_and_ground_state": ["The learned potential PET-MAD, first guess at the structure, which DFT may not use (16 atoms): 19 s on 4 vCPUs (AMD EPYC).", "r²SCAN single point, 2 runs (16 atoms): 27 s (180 k-points) and 28 s (40 k-points, spin-polarised) on 4 vCPUs (Intel Xeon).", "r²SCAN relaxation (16 atoms, 40 k-points, 5 steps): 30 s on 4 vCPUs (Intel Xeon).", "r²SCAN single point with band energies (16 atoms, 40 k-points, bands at 50 k-points): 14 s on 16 vCPUs (Intel Xeon).", "r²SCAN single point with band energies (16 atoms, 40 k-points, bands at 14 k-points): 7 s on 4 vCPUs (AMD EPYC).", "Together these used 11 vCPU-minutes."]}}